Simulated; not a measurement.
{"formula": "CsAgMnBr4", "space_group": "P2_1/m", "property": "relaxed structure and formation energy", "method": {"name": "r²SCAN+U+rVV10 (U = 1.7 eV on Mn)", "program": "dft", "known_error": "On oxides and halides with a U in our tests, it missed measured formation enthalpies by 0.03 eV per atom and volumes by 2% on average. Its competing phases and elements may have used any of our builds. Put on one zero, their energies agreed within 0.13 meV per atom in nine of ten, but about one magnetic run in fifty ended in another state."}, "notes": ["A learned potential took the relaxation's first steps, and DFT finished it. No distortion of lower symmetry was looked for, except any that an order of spins or orbitals brings, so the crystal may be unstable against one.", "The hull is built from a list of measured and predicted phases of these elements, in the same method. Most of those were relaxed by a learned potential and then loosely by DFT, which in a few left the potential's cell as it was.", "The energies of the metals with a U, and of O₂, F₂ and Cl₂, each have a shift that is fitted to measured formation enthalpies.", "A label such as Br1 counts that element's sites, in the structure's order.", "The formation energy is relative to bcc Cs, fcc Ag, Mn's fitted energy and solid Br₂.", "Our list of phases has no other structure of this formula, so none was compared.", "In our tests on five chlorides and bromides, the gap in r²SCAN with a U was up to 1.5 eV too narrow.", "r²SCAN+U+rVV10 can choose the wrong magnetic order, or give one to a crystal that really has none."], "structure": {"cell": {"a": 6.401, "b": 7.516, "c": 10.102, "beta": 112.03}, "sites": [["Cs", "2e", 0.1718, 0.25, 0.4193], ["Ag", "2e", 0.3605, 0.25, 0.9837], ["Mn", "2e", 0.677, 0.25, 0.8146], ["Br", "2e", 0.7823, 0.25, 0.6009], ["Br", "2e", 0.993, 0.25, 0.049], ["Br", "4f", 0.4005, -0.0032, 0.7873]], "relaxed_in": "r²SCAN+U+rVV10 (U = 1.7 eV on Mn)", "before_relaxation": {"source": "a calculated one from the Alexandria database", "space_group": "P2_1/m", "cell": {"a": 6.639, "b": 7.849, "c": 9.968, "beta": 106.89}, "sites": [["Cs", "2e", 0.2162, 0.25, 0.4143], ["Ag", "2e", 0.3672, 0.25, 0.9877], ["Mn", "2e", 0.6932, 0.25, 0.8151], ["Br", "2e", 0.7988, 0.25, 0.5945], ["Br", "2e", 0.9855, 0.25, 0.0348], ["Br", "4f", 0.4408, 0.0026, 0.795]]}}, "values": {"formation_energy_eV_per_atom": -1.231, "energy_above_hull_meV_per_atom": 66, "band_gap_eV": 3.08, "gap_is_direct": false, "least_direct_gap_eV": 3.09, "density_g_per_cm3": 4.54, "volume_Å3_per_atom": 32.18, "magnetic_order": "antiferromagnetic", "kind_of_order_is_decided_in_this_method": true, "net_moment_μB_per_formula_unit": 0.0, "dimensions_of_bonding": 3, "is_polar": false, "nearest_neighbours_Å": {"Mn–Br": 2.47, "Ag–Br": 2.67, "Cs–Br": 3.48}, "neighbours": {"Cs": "11 Br (9 at 3.48 to 3.94 and 2 at 4.42 Å) and 1 Mn at 4.09 Å", "Ag": "5 Br (1 at 2.67, 2 at 2.83 and 2 at 2.91 Å) and 1 Mn at 3.10 Å", "Mn": "4 Br (1 at 2.47, 1 at 2.49 and 2 at 2.54 Å) and 1 Ag at 3.10 Å [MnBr₄ tetrahedron, angles 97 to 116°]", "Br1": "1 Mn at 2.49 Å and 4 Cs (1 at 3.61, 1 at 3.64 and 2 at 3.78 Å)", "Br2": "1 Mn at 2.47 Å, 1 Ag at 2.67 Å (Mn–Br–Ag 104°) and 1 Cs at 3.48 Å", "Br3": "1 Mn at 2.54 Å, 2 Ag at 2.83 and 2.91 Å and 3 Cs (1 at 3.93, 1 at 3.94 and 1 at 4.42 Å)"}, "lowest_mixture_of_other_formulas": [{"formula": "CsMnBr3", "space_group": "P6_3/mmc", "share_of_atoms": 0.714, "formation_energy_eV_per_atom": -1.643, "structure_is_from": "the Materials Project"}, {"formula": "AgBr", "space_group": "Fm-3m", "share_of_atoms": 0.286, "formation_energy_eV_per_atom": -0.436, "structure_is_from": "the Materials Project"}], "energy_above_that_mixture_meV_per_atom": 66}, "notes_on_the_results": {"notes": ["Through its 5 Br, Ag shares edges with 2 Ag and 1 Mn, and corners with 3 Mn. Through its 4 Br, Mn shares an edge with 1 Ag, and corners with 3 Ag. That count leaves out Cs.", "Occupations of the d shells' natural orbitals, out of 1 for each spin, with U = 1.7 eV on Mn: Mn, majority 1.00 × 3, 0.99 × 2 and minority 0.08 × 2, 0.07, 0.04 × 2.", "The band gap is indirect, from the zone-boundary point k = (0, 0, 0.5) to Γ. The least direct gap lies at Γ. Here k is in the reciprocal axes of the conventional cell."]}, "run_times": {"relaxation_and_ground_state": ["The learned potential PET-OMat, first guess at the structure, which DFT may not use (14 atoms): 11 s on 4 vCPUs (AMD EPYC).", "r²SCAN+U+rVV10 single point, 5 runs (14 atoms, 24 k-points, spin-polarised): from 18 s to 34 s (both of those: light settings) on 4 vCPUs (Intel Xeon), summing to 2.2 min.", "r²SCAN+U+rVV10 single point, 17 runs (spin-polarised): from 7 s (28 atoms, 12 k-points, light settings) to 50 s (28 atoms, 36 k-points, light settings) on 16 vCPUs, summing to 4.6 min.", "r²SCAN+U+rVV10 relaxation, 2 runs (14 atoms, 24 k-points, spin-polarised): 7 s (2 steps) and 21 s (9 steps) on 16 vCPUs.", "r²SCAN+U+rVV10 single point with band energies, 2 runs (14 atoms, 90 k-points, spin-polarised): 40 s (bands at 21 k-points) and 87 s (bands at 81 k-points) on 16 vCPUs (Intel Xeon).", "Together these used 2.1 vCPU-hours."]}}